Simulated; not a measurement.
{"formula": "GaAl4P5", "space_group": "Imm2", "property": "band gap's change with temperature", "method": {"name": "the non-adiabatic theory of Allen, Heine and Cardona, with r²SCAN's electrons and harmonic phonons from displaced atoms in a supercell, and a learned potential's thermal expansion", "program": "VASP 6.6.1, with our DFT code for the Born charges, the electronic permittivity and the expansion's effect on the gap; UPET 0.3.1 for the learned potentials; phonopy 4.13.0 to test the phonons; and our own scripts for the force constants, the longest polar waves, Fröhlich's estimate and the expansion", "known_error": "In our tests on tetrahedral group IV, III–V and II–VI semiconductors, 12 slopes near 300 K were typically 12% off measurement, mostly too gentle, and 15 zero-point shifts 40% off (most against the values in Miglio et al., arXiv:2011.12765), mostly too large in size, but other crystals may err far more: in LiH the method missed nearly all of the gap's measured fall from 0 to 300 K."}, "notes": ["Each shift, and each change of the cell, is from the static crystal, whose atoms are at rest. A band edge's shift is positive upward in energy. The edges' wave vectors are the ground state's, and a real or warm crystal may order its valleys otherwise. Excitons, spin–orbit coupling and the phonons' anharmonicity are left out.", "The thermal expansion is by the quasi-harmonic approximation to first order, in the learned potential PET-OMAD, on a structure that the potential relaxed and DFT didn't. Its strains are put on the cell that is given, and DFT gives their effect on the gap.", "Such potentials' expansions are typically 10 to 20% off measurement, and sometimes far more, and they often err on which axis expands more.", "The phonons were calculated in one supercell, of 80 atoms and with one wave vector for its electrons, and interpolated to a mesh of 20×20×20, with a correction for longer polar waves.", "The interpolation has the atoms' dipoles but not their quadrupoles, which overstates the piezoelectric coupling to sound, and can steepen the gap's fall by a few hundredths of a meV/K.", "Fröhlich's binding, αħω, is what the field of the polar phonons alone would give a carrier at its band edge, and is only for comparison. Its mass is the square of the mean of √m over directions and over the edge's bands, a polar phonon's energy from the edge.", "A band edge's k is in the reciprocal vectors of the cell that is given.", "The gap at 300 K is the ground state's gap plus the shift, so it has that gap's error.", "The remaining notes are on the crystal's structure and ground state.", "The gap in r²SCAN is typically 20 to 30% too narrow, by our tests."], "caution": "Some of these results are doubtful; see the notes after them.", "structure": {"cell": {"a": 3.873, "b": 19.354, "c": 5.471}, "sites": [["Ga", "2a", 0, 0, 0], ["Al", "4d", 0, 0.1998, 0.0002], ["Al", "4d", 0, 0.4002, 0], ["P", "2b", 0, 0.5, 0.7497], ["P", "4d", 0, 0.0999, 0.7497], ["P", "4d", 0, 0.3, 0.7502]], "relaxed_in": "r²SCAN", "starting_structure": "a guess, made by putting other elements into another crystal's structure, and relaxing or resizing it with learned potentials"}, "values": {"slope_at_300_K_meV_per_K": -0.34, "zero_point_shift_meV": -86, "shift_at_300_K_meV": -152, "change_from_0_to_300_K_meV": -66, "band_gap_at_300_K_in_r²SCAN_eV": 1.76, "by_vibrations_at_a_fixed_lattice": {"slope_at_300_K_meV_per_K": -0.35, "zero_point_shift_meV": -95, "shift_at_300_K_meV": -162}, "by_thermal_expansion": {"slope_at_300_K_meV_per_K": 0.01, "zero_point_shift_meV": 9, "shift_at_300_K_meV": 9}, "valence_edge_at_a_fixed_lattice": {"at": "Γ", "slope_at_300_K_meV_per_K": 0.2, "zero_point_shift_meV": 53, "shift_at_300_K_meV": 92}, "conduction_edge_at_a_fixed_lattice": {"at": "the zone-boundary point k = (0, 1, 0)", "slope_at_300_K_meV_per_K": -0.15, "zero_point_shift_meV": -42, "shift_at_300_K_meV": -70}, "frohlich_coupling": {"hole": 0.38, "electron": 0.26}, "frohlich_binding_meV": {"hole": 22, "electron": 15}, "frohlich_mass_m_e": {"hole": 0.75, "electron": 0.37}, "mean_electronic_permittivity": 7.7, "mean_static_permittivity": 9.9, "mean_polar_phonon_meV": 58, "mean_phonon_meV": 37, "rms_displacement_along_one_axis_pm": {"Al": {"0 K": 5.1, "300 K": 8.5}, "P": {"0 K": 4.8, "300 K": 8.0}, "Ga": {"0 K": 4.2, "300 K": 8.5}}, "volume_change_in_a_learned_potential_percent": {"0 K": 0.51, "300 K": 0.58}, "axes_change_at_300_K_in_a_learned_potential_percent": {"a": 0.17, "b": 0.2, "c": 0.2}}, "ground_state": {"method": "r²SCAN", "program": "our DFT code", "energy_above_hull_meV_per_atom": 2, "band_gap_eV": 1.91, "magnetic_order": "none"}, "repeats": [{"of": "the gap with temperature", "report": ["The gap with temperature isn't repeated, since only one program here has this theory in r²SCAN."]}], "notes_on_the_results": {"notes": ["A second learned potential, PET-MAD, gives its own expansion, likewise of a structure that it relaxed, which moves the gap by +11 meV at 0 K and +15 meV at 300 K, with a slope of +0.029 meV/K.", "Halving that mesh moves the shifts at 0 and 300 K by 6 and 5 meV, and the slope by 0.00 meV/K.", "Another valley lies close to the conduction edge, and may shift differently.", "In VASP's runs for the vibrations, the gap between the wave vectors of the ground state's edges is 1.91 eV before any shift."]}, "run_times": {"this_property": ["Our DFT code, r²SCAN single point, 8 runs (10 atoms): from 9 s (80 k-points) to 25 s (240 k-points) on 4 vCPUs (AMD EPYC), summing to 2.0 min.", "Our DFT code, r²SCAN DFPT permittivity and Born charges with their ground state (10 atoms, 80 k-points, further k-points of its own for the field's response): 26 s on 16 vCPUs (AMD EPYC).", "The learned potential PET-OMAD, relaxation, and quasi-harmonic phonons in supercells (10-atom unit cell): 66 s on 4 vCPUs (Intel Xeon).", "Our DFT code, r²SCAN single point with band energies, 9 runs (10 atoms, 48 k-points): from 9 s (bands at 5 k-points) to 18 s (bands at 38 k-points) on 4 vCPUs (AMD EPYC), summing to 2.2 min.", "The learned potential PET-MAD, relaxation, and quasi-harmonic phonons in supercells (10-atom unit cell): 80 s on 4 vCPUs (Intel Xeon)."]}}